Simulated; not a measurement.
{"formula": "VW3Mo8", "space_group": "Immm", "property": "optical response and colour of a metal", "method": {"name": "r²SCAN", "program": "dft", "known_error": "In our tests on 21 metals, its reflectance near 633 nm missed the measured one by 4 percentage points in the median, but by 19 to 28 in copper, TiN and AuAl₂, and in an earlier test by 38 in VN."}, "notes": ["The spectrum is that of independent particles, without local fields or spin–orbit coupling. The free electrons' damping isn't calculated, but taken as 0.1 eV. The transitions between bands are smeared by 0.1 eV, and their lifetimes, which would smooth peaks and dips, are left out.", "A reflectance is a flat surface's at normal incidence, and the colour is that of its mirror reflection in daylight. They and ε are means over polarisations. The film is free-standing and has that mean ε, and the sunlight is AM1.5G. The sphere is far smaller than the wavelength, and a value for a range is a mean over photon energy.", "The lowest plasmon is taken as the first energy at which ε₁ rises through zero with an ε₂ under 2, or under 5 if that zero is sharp. The strongest peak of energy loss can lie far higher. Over 8 eV ε₁ often grazes zero, so the plasmon can be many eV wide, and another zero could have counted. Its energy hasn't been tested against measurement."], "values": {"unscreened_plasma_energy_of_free_electrons_eV": 7.52, "least_unscreened_plasma_energy_over_polarisations_eV": 7.45, "polarisation_of_plasmon_and_onset": "none, as they are those of the mean ε", "lowest_plasmon_eV": 10.93, "interband_onset_eV": null, "reflectance_percent": {"450 nm": 58, "550 nm": 56, "633 nm": 59, "650 nm": 60}, "permittivity_at_633_nm": {"ε1": 0.33, "ε2": 28}, "interband_ε2": {"0.5 eV": 22, "0.75 eV": 21, "1 eV": 23, "1.25 eV": 26, "1.5 eV": 30, "2 eV": 27, "3 eV": 24, "5 eV": 24}, "colour_CIELAB": {"L*": 80, "a*": 2, "b*": -1, "C*": 2}, "sunlight_absorbed_by_an_opaque_piece_percent": 35, "daylight_through_a_10_nm_film_percent": 16, "width_of_hyperbolic_range_eV": 0.0, "absorption_of_a_small_sphere_in_water_um2_per_um3": {"400 to 700 nm": 9.5, "700 to 1350 nm": 4.3}, "mean_interband_ε2_from_800_to_2500_nm": 24}, "structure": {"cell": {"a": 4.437, "b": 8.89, "c": 9.436}, "sites": [["V", "2a", 0, 0, 0], ["W", "2d", 0.5, 0, 0.5], ["W", "4h", 0, 0.2516, 0.5], ["Mo", "4i", 0, 0, 0.3319], ["Mo", "4j", 0.5, 0, 0.1655], ["Mo", "8l", 0, 0.2489, 0.1664]], "relaxed_in": "r²SCAN", "starting_structure": "a guess, made by putting other elements into another crystal's structure, and relaxing or resizing it with learned potentials"}, "ground_state": {"method": "r²SCAN", "program": "dft", "energy_above_hull_meV_per_atom": 2, "magnetic_order": "none"}, "notes_on_the_results": {"notes": ["The free electrons' plasma energy is 7.52 eV (7.6 along a, 7.5 along b and 7.5 along c). The mean ε₁ first rises through zero at 1.51 eV, but with an ε₂ of 32 that is too damped to count as a plasmon. The lowest zero that is sharp, or has little loss, is the plasmon at 10.93 eV.", "Up to 8 eV, the mean ε₂ of the transitions between bands has a local peak of 31 at 1.6 eV. It is already over 1 at 0.3 eV, the lowest energy that is looked at, so no onset is given. A clear window, in which it stays under 1 just above the plasmon, is looked for only where the plasmon lies under 5 eV.", "The absorption of a small sphere of it in water has no strong, clear peak between 0.5 and 5 eV, but rises to 20 μm² per μm³ by 5 eV. The sphere's plasmon needs ε₁ near −3.5 and a small ε₂.", "From 2.82 eV to 3.11 eV, ε₁ is negative for one polarisation and positive for another, and that is the widest of several such stretches. But to count as hyperbolic it has to be larger in size than ε₂ in both, and no such range is 0.05 eV wide. Within that stretch it comes nearest at 3.05 eV, where ε is −0.13 + 24i along a, 0.34 + 24i along b and −0.33 + 24i along c."]}, "run_times": {"this_property": ["r²SCAN single point with independent-particle optics (12 atoms, 375 k-points, 203 bands, k·p interpolation between the k-points): 6.9 min on 4 vCPUs (AMD EPYC)."]}}